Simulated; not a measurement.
{"formula": "Dy2MgGe2", "space_group": "P4/mbm", "property": "relaxed structure and formation energy", "method": {"name": "r²SCAN", "program": "our DFT code", "known_error": "On compounds of trivalent lanthanides with 4f in the core in our tests, it missed measured volumes by 1.5% and five formation enthalpies by 0.1 eV per atom on average. Its competing phases and elements may have used one too. Put on one zero, their energies agreed within 0.13 meV per atom in nine of ten, but about one magnetic run in fifty ended in another state."}, "notes": ["A learned potential took the relaxation's first steps, and DFT finished it. No distortion of lower symmetry was looked for, except any that an order of spins or orbitals brings, so the crystal may be unstable against one.", "The hull is built from a list of measured and predicted phases of these elements, in the same method. Most of those were relaxed by a learned potential and then loosely by DFT, which in a few left the potential's cell as it was.", "The states at the Fermi level are averaged over about 0.1 eV.", "Our list of phases has no other structure of this formula, so none was compared.", "Dy is calculated as trivalent, with its 4f electrons held in the core, so their moment and levels are left out. Its PAW file is pslibrary's, regenerated with an added f projector that was set by agreement with VASP."], "structure": {"cell": {"a": 7.241, "c": 4.223}, "sites": [["Dy", "4g", 0.1779, 0.6779, 0], ["Mg", "2b", 0, 0, 0.5], ["Ge", "4h", 0.3774, 0.8774, 0.5]], "relaxed_in": "r²SCAN", "before_relaxation": {"source": "a calculated one from the Materials Project", "space_group": "P4/mbm", "cell": {"a": 7.236, "c": 4.222}, "sites": [["Dy", "4g", 0.1775, 0.6775, 0], ["Mg", "2b", 0, 0, 0.5], ["Ge", "4h", 0.377, 0.877, 0.5]]}}, "values": {"formation_energy_eV_per_atom": -0.876, "energy_above_hull_meV_per_atom": 0, "band_gap_eV": 0.0, "states_at_fermi_level_per_eV_per_atom": 0.26, "unenhanced_sommerfeld_coefficient_mJ_per_K2_per_mol_of_atoms": 0.6, "density_g_per_cm3": 7.42, "volume_Å3_per_atom": 22.14, "magnetic_order_without_4f_moments": "none", "dimensions_of_bonding": 3, "is_polar": false, "nearest_neighbours_Å": {"Ge–Ge": 2.51, "Mg–Ge": 2.87, "Dy–Ge": 2.94}, "neighbours": {"Dy": "6 Ge (2 at 2.94 and 4 at 3.06 Å), 4 Mg at 3.40 Å and 1 Dy at 3.64 Å", "Mg": "4 Ge at 2.87 Å and 8 Dy at 3.40 Å", "Ge": "1 Ge at 2.51 Å, 2 Mg at 2.87 Å and 6 Dy (2 at 2.94 and 4 at 3.06 Å)"}, "lowest_mixture_of_other_formulas": [{"formula": "Dy4MgGe4", "space_group": "Pnma", "share_of_atoms": 0.6, "formation_energy_eV_per_atom": -0.916, "structure_is_by_analogy": true}, {"formula": "DyMgGe", "space_group": "I4/mmm", "share_of_atoms": 0.4, "formation_energy_eV_per_atom": -0.747, "structure_is_by_analogy": true}], "energy_above_that_mixture_meV_per_atom": -28}, "measured": ["The measured magnetic order is antiferromagnetic, at low temperature (quoted by Menouer et al., Scientific Reports, 2021). The calculation holds the 4f electrons of Dy in the core, and so leaves out their moments.", "The measured Néel temperature is 24 K (quoted by Menouer et al., Scientific Reports, 2021). The calculation holds the 4f electrons of Dy in the core, and so leaves out their moments.", "A real order can be non-collinear, or repeat over a longer distance than any of the few arrangements that are calculated."], "notes_on_the_results": {"notes": ["The formation energy is relative to hcp Dy (with weak ferromagnetic 5d moments in r²SCAN; another order or stacking of that metal may lie slightly lower), hcp Mg and diamond Ge.", "The relaxed crystal is itself among the listed phases, one from the Materials Project, and the Materials Project or the COD lists a sample in its space group.", "Formation energies here have false steps from one lanthanide to the next. The energy above the hull mostly cancels these steps. These calculations overstate the lanthanides' contraction. In our r²SCAN tests against measured cells, insulators' volumes were typically 2% too large with Pr or Nd and 1 to 2% too small with Dy to Tm, against 0.5% too large with Y, La or Lu.", "No lower state came from starting with parallel spins.", "Its electrons could fill whole bands, but these overlap the next by at least 0.85 eV.", "In r²SCAN the crystal came out without moments, but a metal with much Dy can have a lower state with weak 5d moments, as the element has. Its formation energy, and any height above the hull, would then be slightly too high."]}, "run_times": {"relaxation_and_ground_state": ["The learned potential PET-OMat, first guess at the structure, which DFT may not use (10 atoms): 9 s on 4 vCPUs (AMD EPYC).", "Our DFT code, r²SCAN single point, 5 runs (10 atoms): from 9 s (160 k-points, light settings) to 14 s (384 k-points) on 4 vCPUs (AMD EPYC), summing to 58 s.", "Our DFT code, r²SCAN relaxation (10 atoms, 225 k-points, 5 steps): 9 s on 16 vCPUs (AMD EPYC).", "Our DFT code, r²SCAN single point with band energies (10 atoms, 192 k-points, bands at 128 k-points): 9 s on 16 vCPUs (AMD EPYC).", "Together these used 9.3 vCPU-minutes."]}}